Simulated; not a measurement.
{"formula": "K2AmCl6", "space_group": "P2_1/c", "property": "magnetic ground state among collinear orders", "method": {"name": "r²SCAN+rVV10", "program": "dft", "known_error": "On compounds of Ce, Yb and the actinides in our tests, it told rightly whether a magnet has a net moment or is an antiferromagnet in 29 of 41, and gave moments to 30 of 43 that have no magnetic order."}, "notes": ["The moments are spins alone, and a site's is that within a sphere whose radius is about 0.4 of its atom's shortest bond.", "A label such as Cl1 counts that element's sites, in the structure's order.", "The values with spin–orbit coupling rest on a further run, with no atom moved and the spins started along c. All the others leave it out.", "Nearly all the compounds of Am from which the hull is built are copies of like elements' compounds, so a missing competing phase is likelier than usual.", "A partly filled 5f shell has several states in r²SCAN, and a calculation can end in one that is up to 0.1 eV per atom above the lowest, with another gap and another ranking of the magnetic orders. In our tests against measurement, r²SCAN bound trivalent americium too weakly, by about 0.8 eV for each Am atom, and tetravalent by 0.4. So it can make americium divalent where it really isn't.", "The moments on americium are the spins alone, without the orbital moment, which opposes the spin and is usually as large or larger. The real moments on americium, and their order, may be quite different, or they may vanish.", "r²SCAN puts the filled 5f levels of americium too high and the empty ones too low, so the real gap may be much wider than r²SCAN's, as it was by 1.5 to 2 eV in our tests of three dioxides."], "caution": "Some of these results are doubtful; see the notes after them.", "values": {"magnetic_order": "ferromagnetic", "kind_of_order_is_decided_in_this_method": false, "net_moment_μB_per_formula_unit": 5.0, "magnetisation_T": 0.22, "site_moments_μB": {"Am": 5.08, "Cl1": -0.08, "Cl2": -0.04, "Cl3": -0.07}, "with_spin_orbit": {"sizes_of_spin_moments_μB": {"Am": 4.85}, "net_spin_moment_μB_per_formula_unit": 4.85}, "without_it_on_the_same_k_points": {"sizes_of_spin_moments_μB": {"Am": 5.08}, "net_spin_moment_μB_per_formula_unit": 5.0}, "list_of_orders": [{"order": "parallel spins", "energy_meV_per_magnetic_atom": 0}, {"order": "spins opposed in all of the Am–Am pairs at 6.80 Å and none at 7.08 Å", "energy_meV_per_magnetic_atom": 0.5}, {"order": "spins opposed in all of the Am–Am pairs at 6.80 Å and half at 7.08 Å", "energy_meV_per_magnetic_atom": 0.8}, {"order": "spins opposed in all of the Am–Am pairs at 6.80 Å and all at 7.08 Å", "energy_meV_per_magnetic_atom": 1.2}]}, "structure": {"cell": {"a": 6.797, "b": 8.009, "c": 11.671, "beta": 123.57}, "sites": [["K", "4e", 0.2787, 0.0902, 0.7398], ["Am", "2a", 0, 0, 0], ["Cl", "4e", 0.1668, 0.0257, 0.2575], ["Cl", "4e", 0.2141, 0.7105, 0.0467], ["Cl", "4e", 0.3577, 0.1725, 0.0424]], "relaxed_in": "r²SCAN+rVV10", "starting_structure": "a guess, made by putting other elements into another crystal's structure, with its cell estimated from like compounds, by learned potentials and a fit to DFT's volumes"}, "ground_state": {"method": "r²SCAN+rVV10", "program": "dft", "energy_above_hull_meV_per_atom": 35}, "notes_on_the_results": {"notes": ["By their coarse meshes of k-points, the list's energies can be several meV off.", "The magnetic order is undecided, since the lowest states are too close to rank with confidence. One of them has opposed spins and no net moment, and the values are for another.", "This is the lowest state found from 11 collinear starts. The list's distances and energies, per Am, are from rougher runs with fewer k-points, on the structure relaxed from parallel spins. With the full k-points, and relaxed only where that promised a gain, the best other state lies 0.5 meV per Am higher. The gap depends on the order: in r²SCAN+rVV10 and on the same k-points, another state, with opposed spins and no net moment, has a gap that is 0.10 eV wider. The list leaves out further states, from +1.4 up."]}}